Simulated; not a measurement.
{"formula": "Ba2Pd(PO4)2", "space_group": "C2/m", "property": "band gap", "method": {"name": "HSE06, without phonons or spin–orbit coupling, but for the values that name the coupling", "program": "dft", "known_error": "We have no test on such crystals, and in our tests on nine compounds of Pd, Pt or Ir without moments, none an oxide, fluoride or chloride, HSE06 missed the measured gap by 0.3 eV on average, either way."}, "notes": ["If this gap lies between the filled and the empty d levels of Pd, excitations within that shell can absorb light far below it.", "Coordinates of k are in the reciprocal axes of the conventional cell."], "structure": {"cell": {"a": 12.248, "b": 5.196, "c": 6.91, "beta": 104.83}, "sites": [["Ba", "4i", 0.3283, 0, 0.2865], ["Pd", "2a", 0, 0, 0], ["P", "4i", 0.3644, 0, 0.7948], ["O", "4i", 0.2446, 0, 0.6555], ["O", "4i", 0.453, 0, 0.6777], ["O", "8j", 0.1274, 0.2597, 0.0649]], "relaxed_in": "r²SCAN", "starting_structure": "a calculated one, made by putting other elements into a structure from the Materials Project or the Crystallography Open Database and relaxing it with the learned potential PET-OMat"}, "values": {"band_gap_eV": 3.6, "gap_type": "direct", "valence_top_at": "zone-boundary point k = (0.5, 0.5, 0)", "conduction_bottom_at": "zone-boundary point k = (0.5, 0.5, 0)", "least_direct_gap_eV": 3.6, "band_gap_with_spin_orbit_eV": 3.58}, "ground_state": {"method": "r²SCAN", "program": "dft", "energy_above_hull_meV_per_atom": 6, "band_gap_eV": 1.93, "magnetic_order": "none"}, "notes_on_the_results": {"notes": ["The gap with spin–orbit coupling is HSE06's, less the 0.02 eV that the coupling takes from the gap in r²SCAN on this structure."]}, "run_times": {"this_property": ["HSE06 single point with band energies (13 atoms, 48 k-points, bands at 1 k-point): 45 s on 16 vCPUs (AMD EPYC).", "r²SCAN+SOC single point with band energies (13 atoms, 48 k-points, with a search for the band edges): 88 s on 16 vCPUs (AMD EPYC).", "Together these used 35 vCPU-minutes.", "Of these, the runs added for a study of the band edges with spin–orbit coupling used 23 vCPU-minutes."]}}